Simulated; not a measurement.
{"film": "Mo", "face": "Mo(111)", "precursor": "MoO2Br2", "co_reactants": ["O2"], "about": "A calculated cycle of thermal atomic layer deposition (ALD), in growth on one face of the film itself, so it says nothing of nucleation on another material. Its values are calculated, and use a measurement only where they say so. The precursor and the process may never have been tried, and volatility wasn't calculated. * marks an adsorbed species, (g) a gas and (s) a solid. Formulas show which atoms are joined, and no multiple bonds.", "caveat": "In rev-vdW-DF2's tests of this slab with Cl, CO and an adatom, a finer k-mesh than the energies' moved an energy of adsorption by up to 0.03 eV (1.5%), a wider cell (where the site was the same) by 0.010 eV (0.6%), and more held layers by 0.06 eV (3.7%), where the percentages are of those energies' mean size.", "series": ["Thermal ALD on Mo(111) with O2, in which the metal's precursor changes", "Thermal ALD on Mo(111) from MoO2Br2, in which the co-reactant changes", "Thermal ALD from MoO2Br2 and O2, in which the film or its face changes"], "conditions": "MoO2Br2 at 10 Pa for 2 s, then O2 at 100 Pa for 10 s, each followed by 5 s in vacuum.", "method": {"slab": "The slab was cut from the crystal at rev-vdW-DF2's lattice (a = 3.149 Å), and is 9.7 Å thick, with its lowest 50% of atoms held. In rev-vdW-DF2 its surface energy is 8% above that of the lowest face that was tried, (110).", "dft": "Plane-wave PAW DFT in our DFT code. Each adsorbed fragment and each step was calculated alone on a slab about 11 to 14 Å wide. Learned potentials proposed poses and paths, and rev-vdW-DF2 gave the structures and the adsorbates' harmonic vibrations. r²SCAN+rVV10, optB88-vdW and RPBE are single points on those. optB88-vdW is close kin to rev-vdW-DF2, so their agreement shows little. RPBE has no dispersion, and can leave a molecule unbound on those structures, which acts as a false barrier to its landing, so its kinetics means little for bulky precursors.", "network": "The steps were listed by rule: the loss of each ligand, the scissions of small fragments, chosen transfers of H and of ligands, and the ways to volatile products. A step outside that list may be faster. A metal complex or silane that any of our cycles doses is taken only in the pose in which it lands, even where a step makes it on the face. Some have a form that is lower by 0.2 to about 2 eV, so such a step can be far too slow.", "rates": "Harmonic transition-state theory, on the adsorbates' own modes less a saddle's lowest, with those under 50 cm⁻¹ raised to that, and ideal gases with their full entropy. There's no tunnelling, and equivalent paths count once. Diffusion and a molecule's landing in its adsorbed state are assumed to have no barrier. An atom joins or leaves a solid, with no barrier, as a bare adatom. On a flat face a lone one usually lies well above the solid, so the last ligand may leave more easily at a real step or island. A metal atom can also do so with one of the face's O, as at a kink, and in a further run with one halogen. Either can give etching, which may or may not be real. Where DFT's layers of a compound film's own elements, or of Al or Zn, gather into islands, atoms also pass straight between those and the solids, which can speed etching as well as growth, though a step's values are a lone adatom's. Other atoms first have to leave theirs.", "simulation": "Our own mean-field rate equations, with 15 sites a nm² and nothing fitted to measurements, ran from the clean face for up to 100 cycles. Residues can go on building up for thousands, so even a growth that isn't marked as still changing may later fall, or stop. By-products never return, one with a metal, Si or B but no C or H leaves no faster than its vapour pressure in that functional allows (where it isn't also a reactant, and the calculated solids and 100 Pa of O2 can make it up; RPBE's is often many powers of ten above the others', and can give false etching), and the face keeps its structure. In a cycle, residues stay on top and block the face, and a solid that their chemical potentials favour is only noted. The precursor was also run by itself, on the steps that all its cycles on this face share, and once more with its metal's carbides, nitrides, oxides and phosphides free to grow and one atomic layer of the film within reach. Any carbon of its own can also become graphite, with no barrier, in a third such run, and in no other. In those three its own O, and its N except on a nitride, are crowded as its other fragments are. No other solid has a surface of its own, so the model can miss the growth of an oxide that ends a real window. The cycles ended sooner only where they repeated exactly, or were very slow to integrate. Any others are marked as still changing if their deposit varied by over 5% plus 0.005 atoms a nm² in the last 30, unless they swing. A swing's mean can depend on the time steps. Bare foreign adatoms that are under 1e-20 a site name no solid, unless the face also holds islands of them, or bare carbon chains.", "crowding": "A fragment's binding weakens as in DFT's layers of it, or of one with the same two or more atoms other than H, and steeply beyond the densest, which a small cell can make too sharp for a large ligand. Any other, and NH3, is raised by the layer's spreading pressure times its van der Waals footprint, and if it's volatile by at most its binding. Any attraction in DFT's layers is left out, unless single atoms gather into islands. A gas with a calculated vapour pressure counts as volatile above 1e-4 Pa, a sharp switch that can itself start or stop the growth. Only this cycle's own layers lend their curves, so another cycle on this face may crowd the same fragment differently. A molecule that may lie on top of the layer takes almost no room, so one that evaporates slowly can pile up past a layer. A metal complex's saddle is raised as its reactants are, and any other by the mean of its two sides. There are no hydrogen bonds between unlike species, so NH3 and H2O are hindered too much. In 5678 of our rev-vdW-DF2 calculations of a fragment or a saddle in a layer of another, made after this rule was chosen, the mean rise was 0.52 eV, and 0.80 eV by this rule, whose mean error was 0.50 eV (77% of the rises' mean size). 40% of those layers were of O, CO, Cl or F, and 75% on pure metals. A full layer can jam, since a step's products need their whole size in it, which can give a false lack of growth. Growth can be very sensitive to those sizes: making one residue 7% smaller cut one cycle's a hundredfold, and giving fragments that differ only in H their own sizes, in place of one, moved some onsets by over 200 K, in several functionals alike. The model also assumes that H crowds only H, that bare metal atoms crowd only each other, that a co-reactant's own O, N, halogen, Si, B, Al or Zn species crowd only each other (but for O beside a halide or oxide precursor), and that all the rest crowd each other. In DFT's layers those groups do crowd each other. The assumption stands in for a real layer's defects and for reactions on top of it, so the groups' amounts can add up to more than a real face holds. One further run has a single group. MoO and MoOH take MoO2's curve, scaled by their footprints."}, "checks_against_measurements": ["This model missed our pass mark against published processes (70% of each outcome right, and temperatures within 50 K, better than guessing their median and 75% in order). So did an earlier version, whose cases guided its changes. It ran at its own doses, on flat faces, and is fitted to no case, but wasn't built blind to any. Growth counted, self-limited or not, at any temperature that the paper tried, unless one foreign solid stayed favoured. The figures are rev-vdW-DF2's. Its new cases are too few for a pass. Of 6 processes that grew the metal, it grew it in 3, but all of those are just old cases with one more dose. In 6 that grew an oxide or a nitride, it grew no metal, but nothing else either. For 7 precursors, its temperatures of decomposition were a mean 219 K from the published ones (42% of the absolute temperature; +162 K with its sign), or 120 K (23%; +40 K) if their carbon can become graphite, against 85 K for guessing their median. Many of the published ones are only upper bounds, and one is disputed. On the old cases, which are no test of the changes, it grew the metal in 19 of the 24 that did (RPBE in 4, and rev-vdW-DF2 in 2 if every adsorbate crowds every other), and wrongly in 3 of the 11 that didn't. It was off by 78 K (16%; +58 K) in 18 lowest reported temperatures of growth, against 47 K for guessing, and by 267 K (50%; +255 K) in 8 of decomposition, or 126 K (24%; +37 K) with graphite, against 86 K. Temperatures outside 50 to 650 °C count as those ends, and without graphite 9 of the 15 precursors didn't decompose below 650 °C. Most of the processes that grew the metal burn the ligands of Ru, Rh or Ir, and none confirms the model's growth from a chloride, or of a silicide or an aluminide.", "The model also missed our pass mark on published processes for Co, Cu, Ni, Pt, W and four nitrides, with no silicide or aluminide among them. They were listed beforehand, but the model was then changed after runs on closely related cycles, and a few weren't calculated. In rev-vdW-DF2 it grew the metal in 13 of 15 that did (7 if every adsorbate crowds every other, and 4 in RPBE), though two of those were only a Cu precursor's own decomposition. The count stayed at 13 until more of nitrogen's steps were added, which made it 14, but that came after these results had been seen, so the gain is no test. It grew the metal in just 2 of 12 more that had been set aside as poorer tests. It grew a conducting nitride in 2 of 10 that did, and only from 450 °C. Of 28 that gave an oxide, another nitride or nothing, it wrongly grew the conductor in 11 (4 with that crowding), and nothing in 14. With O₂ or O₃ as the only co-reactant, all 12 processes of Co, Cu, Ni and W really gave oxides, but it gave the metal in 7. It was off by a mean 122 K (23% of the absolute temperature; +89 K with its sign) in 11 lowest reported temperatures of growth, most of all on the nitrides, against 79 K for guessing their median. In 11 temperatures of decomposition, many only bounds and none on Cu or Ni, it was off by 264 K (51%; +264 K), or 135 K (26%; +84 K) with graphite, against 66 K. Those figures count as 650 °C the 2 that didn't grow below that, and the 7 that didn't decompose (1 with graphite).", "Against the tabulated enthalpies of 26 whole reactions of 12 precursors (halides, carbonyls and RuO₄), for each molecule of precursor, the mean absolute error was 1.57 eV (47% of the mean size) in rev-vdW-DF2, 1.59 (47%) in r²SCAN+rVV10, 1.94 (57%) in optB88-vdW and 1.76 (52%) in RPBE. Every one was too far uphill in every method, so the methods' spread doesn't show this error. VASP repeated three of them in all but RPBE, and was a further 0.05 to 0.36 eV uphill (2% to 13% of the error). In rev-vdW-DF2, 93 differences between them of over 0.3 eV (5.1 on average) were 15% off, and 95% had the right sign. So rev-vdW-DF2 missed our pass mark (0.5 eV and 15%). For 3 that burn two precursors' ligands, the mean absolute error was 5.53 eV (8.9% of the mean size) in rev-vdW-DF2, 4.46 (7.1%) in r²SCAN+rVV10, 5.67 (9.1%) in optB88-vdW and 4.88 (7.8%) in RPBE. So rev-vdW-DF2 missed our pass mark (the same).", "Against 15 barriers of small molecules on Ru, Rh, Ir and NiAl, derived from measurements (three are those of functionals that match molecular beams, one of them RPBE), the mean absolute error was 0.41 eV (46% of the mean size) in rev-vdW-DF2, 0.50 (55%) in r²SCAN+rVV10, 0.35 (39%) in optB88-vdW and 0.16 (18%) in RPBE. On average rev-vdW-DF2 put the 7 from the gas 0.56 eV (77%) too low, the 5 splittings on the surface 0.29 eV (31%) too low and the 3 recombinations 0.28 eV (22%) too high. In rev-vdW-DF2, 29 differences between them of over 0.2 eV (0.87 on average) were 58% off, and 86% had the right sign. So rev-vdW-DF2 missed our pass mark (0.2 eV and 25%, with differences under 50% off and 85% right in sign). RPBE met it. Trends between faces are barely tested. No measured case had a halogen, a precursor or a large ligand, or was on Mo or a silicide.", "Against 9 binding energies of H, O and small molecules on Ru, Rh and Ir, derived from measurements, the mean absolute error was 0.33 eV (29% of the mean size) in rev-vdW-DF2, 0.49 (43%) in r²SCAN+rVV10, 0.33 (29%) in optB88-vdW and 0.29 (25%) in RPBE. In rev-vdW-DF2, all of them were too strong. RPBE's error is mostly that of NH₃ and two alkanes, which it binds too weakly or not at all. In rev-vdW-DF2, 7 differences between them of over 0.2 eV (0.61 on average) were 25% off, and 100% had the right sign. So rev-vdW-DF2 missed our pass mark (0.2 eV and 25%, with differences under 50% off and 85% right in sign). Trends between faces are barely tested. No measured case had a halogen, a precursor or a large ligand, or was on Mo or a compound."], "this_network": {"fragments": 18, "steps": {"with a saddle": 14, "with no saddle on their lowest proposed path": 1, "with an estimated top": 3, "dropped, since a fragment of theirs falls apart by itself": 3}, "layers": 4}, "how_steps_are_given": "Each functional's list is the reaction energy and the barrier (electronic, in eV), and log10 of the rate constant per second at 200, 300 and 400 °C. All are for the bare face, and count from reactants that lie apart, so crowding changes them. A rate is the constant times each reactant's coverage, and a landing's is for one site at its dose's pressure. The bonds and the prefactor are rev-vdW-DF2's, and the prefactor goes with the electronic barrier at 300 °C. The lists of fastest steps rank only scissions, chosen transfers and desorption, and not additions or most other reverse steps, which may be faster.", "cycle": {"simulation": "rev-vdW-DF2's at 400 °C", "outcome": "no growth of Mo, with solid MoO2 favoured", "route": "A closed route for one unit of film, which doesn't run at any useful rate. It's pieced together from the commonest steps in any of that simulation's cycles, with a preference for taking up a co-reactant and for ordinary by-products. On balance this route takes up no O2.", "net": {"reaction": "3 MoO2Br2(g) → Mo(s) + 2 MoOBr3(g) + 2 O2(g)", "electronic energy, and free energy at 200, 300 and 400 °C with each gas at 1 bar, in eV": {"rev-vdW-DF2": [10.22, 9.31, 9.13, 8.95], "r²SCAN+rVV10": [9.8, 8.89, 8.7, 8.52], "optB88-vdW": [10.4, 9.49, 9.31, 9.13], "RPBE": [10.24, 9.33, 9.15, 8.97]}, "agreement": "The functionals agree on the sign at 300 °C, where they differ by up to 0.61 eV, or 7% of its mean size.", "by_other_methods": {"about": "Enthalpy at 298 K, partly from measurement. The gases and the solid's free atoms are in each method, in Gaussians, with rev-vdW-DF2's vibrations. The atoms condense by their elements' measured enthalpies of sublimation (CRC Handbook, 2000), and a compound forms from its elements in rev-vdW-DF2. It has no spin–orbit coupling, whose lowering of a heavy atom would put deposition further downhill. No rate or simulation uses it. Against the tabulated enthalpies of 12 reductions of gaseous halides and oxides by H₂, the mean absolute error was 0.46 eV (20% of the mean size) in ωB97M-V, 0.55 (23%) in ωB97M(2) and 0.35 (15%) in CCSD(T). So ωB97M-V missed our pass mark (0.5 eV and 15%). On the 26 reactions by which the slabs' methods were checked, the mean absolute error was 0.72 eV (21% of the mean size) in ωB97M-V, 0.85 (25%) in ωB97M(2) and 0.32 (9.4%) in CCSD(T). On the 3 that burn ligands, the mean absolute error was 1.68 eV (2.7% of the mean size) in ωB97M-V, 1.68 (2.7%) in ωB97M(2) and 0.32 (2.1%) in CCSD(T) (on the 1 that gave a value). No scored case had Rh or Ir.", "enthalpy_at_25_°C_eV": {"CCSD(T)": 9.28, "ωB97M-V": 7.96, "ωB97M(2)": 9.68}}}, "doses": [{"dose": "MoO2Br2", "sum": "3 MoO2Br2(g) → Mo(s) + 2 MoOBr3(g) + 4 O*", "steps": [{"step": "MoO2Br2(g) → MoO2Br2*", "times": "3", "rev-vdW-DF2": [-6.46, 0.0, 3.7, 3.6, 3.6], "r²SCAN+rVV10": [-7.15, 0.0, 3.7, 3.6, 3.6], "optB88-vdW": [-6.34, 0.0, 3.7, 3.6, 3.6], "RPBE": [-4.53, 0.0, 3.7, 3.6, 3.6]}, {"step": "MoO2Br2* → MoOBr2* + O*", "times": "2", "rev-vdW-DF2": [0.03, 0.76, 5.0, 6.4, 7.4], "r²SCAN+rVV10": [0.05, 0.85, 4.0, 5.6, 6.7], "optB88-vdW": [-0.01, 0.69, 5.7, 7.0, 7.9], "RPBE": [-0.03, 0.58, 6.8, 7.9, 8.7], "bonds_at_the_saddle": "Mo–O 2.72 Å", "log10_prefactor": 13.1}, {"step": "MoO2Br2* → MoO2Br* + Br*, with no saddle by assumption", "note": "Many starts of MoO2Br2* fell apart as they relaxed on the learned potential PET-MAD, so the simulation lets it split and rejoin with no saddle, beside any path that has one. DFT didn't test that.", "reaction_energy_eV": {"rev-vdW-DF2": -0.59, "r²SCAN+rVV10": -0.67, "optB88-vdW": -0.64, "RPBE": -0.69}}, {"step": "MoO2Br* → MoO2* + Br*", "rev-vdW-DF2": [-0.2, 0.21, 10.3, 10.7, 11.0], "r²SCAN+rVV10": [-0.22, 0.26, 9.8, 10.3, 10.6], "optB88-vdW": [-0.21, 0.18, 10.6, 11.0, 11.2], "RPBE": [-0.15, 0.16, 10.9, 11.2, 11.4], "bonds_at_the_saddle": "Mo–Br 3.65 Å", "log10_prefactor": 12.6}, {"step": "MoOBr2* + Br* → MoOBr3*", "times": "2", "rev-vdW-DF2": [1.8, 1.82, -6.9, -3.5, -1.1], "r²SCAN+rVV10": [1.94, 1.95, -8.3, -4.6, -2.1], "optB88-vdW": [1.73, 1.75, -6.1, -2.8, -0.5], "RPBE": [1.86, 1.87, -7.4, -3.9, -1.5], "bonds_at_the_saddle": "Mo–Br 3.11 Å", "log10_prefactor": 12.5}, {"step": "MoOBr3* → MoOBr3(g)", "times": "2", "rev-vdW-DF2": [5.64, 5.64, -40.5, -30.2, -23.0], "r²SCAN+rVV10": [6.11, 6.11, -45.5, -34.3, -26.5], "optB88-vdW": [5.61, 5.61, -40.2, -30.0, -22.8], "RPBE": [3.79, 3.79, -20.8, -14.0, -9.2], "log10_prefactor": 19.4}, {"step": "MoO2* → MoO* + O*", "rev-vdW-DF2": [0.47, 1.13, 1.3, 3.4, 4.8], "r²SCAN+rVV10": [0.54, 1.25, 0.0, 2.3, 3.9], "optB88-vdW": [0.49, 1.12, 1.4, 3.5, 4.9], "RPBE": [0.42, 0.93, 3.4, 5.1, 6.3], "bonds_at_the_saddle": "Mo–O 2.90 Å", "log10_prefactor": 13.3}, {"step": "MoO* → Mo(s) + O*, as at a kink, with no saddle by assumption", "reaction_energy_eV": {"rev-vdW-DF2": -0.01, "r²SCAN+rVV10": -0.02, "optB88-vdW": 0.01, "RPBE": 0.3}}]}, {"dose": "O2", "sum": "4 O* → 2 O2(g)", "steps": [{"step": "2 O* → O2(g)", "times": "2", "note": "No minimum was found for O2*, whose pieces stand for it.", "rev-vdW-DF2": [7.51, 7.51, -62.7, -48.8, -39.1], "r²SCAN+rVV10": [7.72, 7.72, -64.9, -50.7, -40.7], "optB88-vdW": [7.55, 7.55, -63.1, -49.2, -39.4], "RPBE": [6.36, 6.36, -50.4, -38.7, -30.5], "log10_prefactor": 17.2}]}]}, "competing_reactions": {"fastest_steps_of_each_reactant_and_ligand": {"MoO2Br2*": [{"step": "MoO2Br2* → MoO2Br* + Br*", "rev-vdW-DF2": [-0.59, 0.07, 11.7, 11.8, 11.9], "r²SCAN+rVV10": [-0.67, 0.08, 11.6, 11.7, 11.8], "optB88-vdW": [-0.64, 0.06, 11.8, 11.9, 12.0], "RPBE": [-0.69, 0.04, 12.0, 12.1, 12.2], "bonds_at_the_saddle": "Mo–Br 3.21 Å", "log10_prefactor": 12.4}, {"step": "MoO2Br2* → MoOBr2* + O*", "values": "as above"}, {"step": "MoO2Br2* → MoO2Br2(g)", "rev-vdW-DF2": [6.46, 6.46, -49.7, -37.8, -29.6], "r²SCAN+rVV10": [7.15, 7.15, -57.0, -43.9, -34.7], "optB88-vdW": [6.34, 6.34, -48.4, -36.8, -28.7], "RPBE": [4.53, 4.53, -29.1, -20.8, -15.1], "log10_prefactor": 19.0}]}, "the_precursor_alone": {"about": "One dose and purge of the precursor on the clean face at 400 °C, in rev-vdW-DF2's simulation.", "gases_given_off_less_taken_up_per_nm2": {"MoO2Br2(g)": -10, "MoOBr3(g)": 6.9}, "left_on_each_nm2": {"O*": 4.1, "MoO2*": 2.6, "MoO3*": 1.5, "Mo*": 0.97}, "doubt": "For its gases to leave at 400 °C, the model's crowding has to weaken their binding: MoOBr3's by at least 2.9 eV. On a real face they may stay, or react in another way.", "one_of_its_routes": "MoO2Br2(g) → 2/3 MoOBr3(g) + 1/3 MoO3* + 1/3 O*", "steps": [{"step": "MoO2Br2(g) → MoO2Br2*", "values": "as above"}, {"step": "MoO2Br2* → MoOBr2* + O*", "times": "2/3", "values": "as above"}, {"step": "MoO2Br2* → MoO2Br* + Br*, with no saddle by assumption", "times": "1/3", "values": "as above"}, {"step": "MoO2Br* → MoO2* + Br*", "times": "1/3", "values": "as above"}, {"step": "MoOBr2* + Br* → MoOBr3*", "times": "2/3", "values": "as above"}, {"step": "MoOBr3* → MoOBr3(g)", "times": "2/3", "values": "as above"}, {"step": "MoO2* + O* → MoO3*", "times": "1/3", "rev-vdW-DF2": [-0.24, 0.45, 8.1, 8.9, 9.5], "r²SCAN+rVV10": [-0.2, 0.55, 7.1, 8.1, 8.8], "optB88-vdW": [-0.38, 0.4, 8.6, 9.3, 9.9], "RPBE": [-0.85, 0.08, 12.0, 12.2, 12.3], "bonds_at_the_saddle": "Mo–O 3.49 Å", "log10_prefactor": 12.9}]}, "by_thermodynamics": {"about": "Each reactant's most favourable overall reaction by itself or with the film, whatever its rate, among the calculated solids and this network's gases, by rev-vdW-DF2's free energy at 300 °C.", "MoO2Br2": {"reaction": "Mo(s) + MoO2Br2(g) → MoBr2(s) + MoO2(s)", "electronic energy, and free energy at 200, 300 and 400 °C with each gas at 1 bar, in eV": {"rev-vdW-DF2": [-2.51, -1.32, -1.08, -0.85], "r²SCAN+rVV10": [-2.97, -1.77, -1.53, -1.3], "optB88-vdW": [-2.78, -1.59, -1.35, -1.12], "RPBE": [-0.66, 0.54, 0.78, 1.01]}, "agreement": "The functionals disagree on the sign at 300 °C, where they differ by up to 2.31 eV, or 195% of its mean size."}, "O2": {"reaction": "Mo(s) + O2(g) → MoO2(s)", "electronic energy, and free energy at 200, 300 and 400 °C with each gas at 1 bar, in eV": {"rev-vdW-DF2": [-6.27, -5.32, -5.13, -4.94], "r²SCAN+rVV10": [-6.48, -5.53, -5.34, -5.15], "optB88-vdW": [-6.56, -5.61, -5.42, -5.23], "RPBE": [-5.19, -4.23, -4.04, -3.86]}, "agreement": "The functionals agree on the sign at 300 °C, where they differ by up to 1.38 eV, or 28% of its mean size."}}, "decomposition_in_the_gas": {"method": "Single points in Gaussian bases in our DFT code, on PBE0-D3(BJ) structures, for the single steps that a search with the learned potential OrbMol-v2 found likeliest. Saddles have transition-state theory's rates, and bonds that break without one a ceiling, from rejoining at every collision. The rates are for 10 Pa of the vapour in 100 Pa of N2, and are forward ones alone, so less is lost where the products rejoin. Surfaces, chains and routes of several steps aren't counted, and can be far faster. Against 5 measured rates of silanes' and aluminium alkyls' eliminations at high pressure, the rates were off by a mean factor of 18.1 in ωB97M-V, 19.8 in PBE0-D3(BJ) and 86.0 in r²SCAN-D4. As free-energy barriers, in ωB97M-V, 8 differences between them of over 0.2 eV (0.68 on average) were 29% off, and 100% had the right sign. So ωB97M-V missed our pass mark (tenfold, with differences under 50% off and 85% right in sign). No transition metal's rate was checked, nor the slowing at low pressure. These rates aren't in the simulation.", "MoO2Br2": {"fastest_at_400_°C": "MoO2Br2 → MoO2Br + Br", "log10 of a ceiling on the calculated channels' forward rate per second at 200, 300 and 400 °C": {"ωB97M-V": [-20.3, -14.4, -10.3], "PBE0-D3(BJ)": [-22.4, -16.1, -11.7], "r²SCAN-D4": [-24.1, -17.5, -12.9], "ωB97M(2)": [-22.9, -16.5, -12.0], "CCSD(T)": [-22.0, -15.8, -11.5]}}, "O2": {"fastest_at_400_°C": "O2 → 2 O", "log10 of a ceiling on the calculated channels' forward rate per second at 200, 300 and 400 °C": {"ωB97M-V": [-48.3, -38.7, -32.0], "PBE0-D3(BJ)": [-49.1, -39.4, -32.5], "r²SCAN-D4": [-51.4, -41.2, -34.1], "ωB97M(2)": [-47.9, -38.4, -31.7], "CCSD(T)": [-45.8, -36.6, -30.2]}}}}, "simulated_growth": {"about": "Simulated every 25 °C. Growth is the metal's atoms a nm² in the last cycle, and counts from 0.15. It's unlimited, as in chemical vapour deposition, if it's over 30 or if a dose of the precursor by itself still deposits over a quarter as much after 200 to 1,900 s of it, on the shared steps, which lack any traps or routes that this cycle's add. That deposit may then still be changing, by tenfold or more. What one reactant deposits otherwise is named at about that share, and etching is a net loss of the metal. Such rates assume an endless supply of gas. Self-limited growth needn't be saturated, since the cycle may clear the residues that stop a reactant by itself. A window is where growth is self-limited, the metal's share of the deposit is within 9 at.% of the film's, the precursor doesn't go on depositing with its residues, and no foreign solid is named. One is named only if it's favoured at the end of every dose (in unlimited growth, of the precursor's), among the elements and the incomplete set of compounds, nearly all binary, that were calculated. The face also has to hold over one atom a nm² of each of its foreign elements, even if only in whole ligands, so a solid may be favoured within a window too. Of several, the one that gains most for each of its atoms is named, though another may be more stable. Where the cycles swing, and no solid passes that test in all of them, one that passes it in over half of them is named. All four functionals put every checked deposition from a halide, a carbonyl or RuO4 too far uphill, by about half of its enthalpy's mean size, so a lack of growth, or etching, may be false even where they agree.", "doubt": "MoO2 or MoO2Br or MoO3 leaves as fast as its vapour pressure in the model allows at 625 to 650 °C in rev-vdW-DF2; 525 to 550 °C in r²SCAN+rVV10; 500 to 525 °C in optB88-vdW; 350 to 375 and 625 to 650 °C in RPBE. That rate is an upper bound, and the pressure can be several powers of ten off, so any etching, onset or end of growth there is unsure. Up to 400 °C the film is etched as MoO3 in only some functionals (350 to 400 °C in RPBE), so that may be their error. At 350 °C that gas's vapour pressure is about 1e-16 Pa in rev-vdW-DF2, 1e-20 Pa in r²SCAN+rVV10, 1e-17 Pa in optB88-vdW and 1e-5 Pa in RPBE. In rev-vdW-DF2 at 300 to 650 °C the cycles leave over 1.5 units of adsorbed oxide on each nm². Its crowding is from DFT's layers, which from 5 or 6 units a nm² are two storeys of linked oxide, so a real face may go on oxidising. Those curves are unsure among O*, and any oxyhalides keep their footprints. Near or below the simulated amounts of O*, DFT's layers rebuild the face or react, so their saturation is unsure, and a real face may go on reacting.", "rev-vdW-DF2": {"outcomes": {"50 to 450 °C": "no growth of Mo, with solid MoO2 favoured", "475 to 625 °C": "no growth of Mo, with solid MoO2 favoured; the precursor by itself deposits more if its residues can form MoO2", "650 °C": "etching, with solid MoO2 favoured; the precursor by itself deposits more if its residues can form MoO2"}, "°C": [100, 150, 200, 250, 300, 350, 400], "Mo in a cycle": [0, 0, 0, 0, 0, 0, 0], "Mo from the precursor alone": [0, 0, 0, 0, 0, 0, 0], "at_400_°C_where_the_cycles_give_no_growth": {"left_on_each_nm2": {"O*": 15, "MoO2*": 4.3, "Mo*": 0.97}}}, "r²SCAN+rVV10": {"outcomes": {"50 to 600 °C": "no growth of Mo, with solid MoO2 favoured", "625 to 650 °C": "no growth of Mo, with solid MoO2 favoured; the precursor by itself deposits more if its residues can form MoO2"}, "°C": [100, 150, 200, 250, 300, 350, 400], "Mo in a cycle": [0, 0, 0, 0, 0, 0, 0], "Mo from the precursor alone": [0, 0, 0, -0.0071, 0, 0, 0], "at_400_°C_where_the_cycles_give_no_growth": {"left_on_each_nm2": {"O*": 8.1, "MoO2*": 7.6, "Mo*": 0.56}, "most_limiting_step": "MoO2* → MoO* + O*, in the dose and purge of MoO2Br2. Its barrier on the bare face is 1.25 eV. Made ten times faster both ways, it raises the growth a few cycles later from 0.00057 to 0.0045, the most of 2 tried that pile up no residue. Over the last 20 of 200 more cycles the mean growth is 0.0041 with that haste, and 0.00057 without."}}, "optB88-vdW": {"outcomes": {"50 to 475 °C": "no growth of Mo, with solid MoO2 favoured", "500 to 650 °C": "no growth of Mo, with solid MoO2 favoured; the precursor by itself deposits more if its residues can form MoO2"}, "°C": [100, 150, 200, 250, 300, 350, 400], "Mo in a cycle": [0, 0, 0, 0, 0, 0, 0], "Mo from the precursor alone": [0, 0, -0.0094, 0, 0, 0, 0], "at_400_°C_where_the_cycles_give_no_growth": {"left_on_each_nm2": {"O*": 11, "MoO2*": 6.5, "Mo*": 1.2}, "most_limiting_step": "None was confirmed. Making MoO2* → MoO* + O* ten times faster both ways raises the growth a few cycles later from 0.004 to 0.025, the most of 1 tried that pile up no residue, but that gain fades. Over the last 20 of 200 more cycles the mean growth is 0.00033 with that haste, and 0.0025 without. No other step was followed so long."}}, "RPBE": {"outcomes": {"50 to 325 °C": "no growth of Mo, with solid Mo4O11 favoured", "350 to 375 °C": "etching, with solid Mo4O11 favoured", "400 to 650 °C": "etching"}, "°C": [100, 150, 200, 250, 300, 350, 400], "Mo in a cycle": [0, 0, 0, 0, -0.0084, -0.93, -4.5], "Mo from the precursor alone": [-0.051, 0, 0, 0, 0, 0, -0.029], "still_changing_in_the_last_cycle": "325 °C", "where_the_layer_swings_from_cycle_to_cycle_so_that_the_last_ones'_mean_is_given": "350 °C", "at_325_°C_where_the_cycles_give_no_growth": {"left_on_each_nm2": {"O*": 12, "MoO2*": 5.3, "Mo*": 1.3}}}, "rev-vdW-DF2, if every adsorbate crowds every other": {"50 to 450 °C": "no growth of Mo, with solid MoO2 favoured", "475 to 625 °C": "no growth of Mo, with solid MoO2 favoured; the precursor by itself deposits more if its residues can form MoO2", "650 °C": "etching, with solid MoO2 favoured; the precursor by itself deposits more if its residues can form MoO2"}, "rev-vdW-DF2, if a metal atom can join or leave the film with one halogen, as at a kink": {"50 to 450 °C": "no growth of Mo, with solid MoO2 favoured", "475 to 625 °C": "no growth of Mo, with solid MoO2 favoured; the precursor by itself deposits more if its residues can form MoO2", "650 °C": "etching, with solid MoO2 favoured; the precursor by itself deposits more if its residues can form MoO2"}}, "one_simulated_cycle": {"about": "Cycle 100 of rev-vdW-DF2's simulation at 400 °C, on each nm². Only the largest amounts are given.", "doses": [{"dose": "MoO2Br2", "gases_given_off_less_taken_up": {"O2(g)": 0.016}, "left_after_its_purge": {"O*": 15, "MoO2*": 4.3, "Mo*": 0.97}}, {"dose": "O2", "gases_given_off_less_taken_up": {"O2(g)": -0.016}, "left_after_its_purge": {"O*": 15, "MoO2*": 4.3, "Mo*": 0.97}}]}, "simulated_window_up_to_400_°C": {"rev-vdW-DF2": "none", "r²SCAN+rVV10": "none", "optB88-vdW": "none", "RPBE": "none", "agreement": "No functional has one.", "rev-vdW-DF2, if every adsorbate crowds every other": "none", "rev-vdW-DF2, if a metal atom can join or leave the film with one halogen, as at a kink": "none"}}